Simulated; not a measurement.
{"formula": "ScAs", "space_group": "Fm-3m", "property": "core-level shift in X-ray photoemission", "of": {"line": "As 3d", "reference": "arsenic, in space group 166"}, "method": {"name": "r²SCAN without spin–orbit coupling, with a core electron lifted to the Fermi level on one atom in a supercell of 32 atoms, and the valence electrons relaxed (ΔSCF). Our own script subtracts the reference crystal's result", "program": "VASP 6.6.1", "known_error": "In our tests on 43 lines of metals it missed the measured shifts by 0.3 eV on average, and Pd's and Pt's in intermetallics were about 0.6 too high."}, "notes": ["A positive shift is a higher binding energy than the reference's. The initial-state part is from the level's depth in the ground state, and the screening part is positive where the hole is screened less well than in the reference. Satellites, vibrations and surfaces are left out.", "The level's depth is from the crystal's own cell, and the screening part from two runs of the supercell with the same settings, with the hole and without. There the hole's atom is a species of its own, and the others may have softer PAW files.", "The reference was calculated at its measured structure."], "caution": "Some of these results are doubtful; see the notes after them.", "values": {"binding_energy_from_the_fermi_level_eV": 39.94, "binding_energy_shift_eV": -1.76, "initial_state_part_eV": -2.07, "screening_part_eV": 0.31, "counted_from": "the Fermi level", "reference_counted_from": "the Fermi level"}, "structure": {"cell": {"a": 5.475}, "sites": [["Sc", "4a", 0, 0, 0], ["As", "4b", 0.5, 0.5, 0.5]], "relaxed_in": "r²SCAN", "starting_structure": "a measured one from the Crystallography Open Database"}, "ground_state": {"method": "r²SCAN", "program": "our DFT code", "energy_above_hull_meV_per_atom": 0, "magnetic_order": "none"}, "notes_on_the_results": {"notes": ["The supercell has few carriers with which to screen the hole, and its Fermi level rises by 0.4 eV, so the energy may be too high by up to that much.", "In the supercell of the reference, arsenic, the hole raises the Fermi level by 0.2 eV, so these energies may all be too low by up to that much."]}, "run_times": {"this_property": ["VASP, r²SCAN ground state with its core levels, 2 runs (2 atoms): 28 s (17×17×17 k-mesh) and 33 s (5,488 k-points) on 16 vCPUs (AMD EPYC).", "VASP, r²SCAN ΔSCF core-level binding energy from a ground state and a core-hole run, 2 runs (32 atoms): 2.6 min (28 k-points) and 3.2 min (32 k-points) on 16 vCPUs.", "Together these used 1.8 vCPU-hours.", "Its runs, timed or not, include those on its reference."]}}